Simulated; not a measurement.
{"formula": "Mg2GeO4", "space_group": "Imma", "property": "phonon spectrum", "method": {"name": "harmonic phonons by finite displacements in r²SCAN", "program": "The DFT code for the forces and phonopy 4.13 for the interpolation, with our own scripts for the force constants and sums", "known_error": "In our tests of r²SCAN on insulators without moments, the highest optical frequency at Γ, without any longitudinal shift, was typically 1.3% from the measured one (91 crystals) and the entropy at 298 K 1.2% (62), with nine in ten within about 6 and 4%, but one soft polar mode was 30% too low."}, "notes": ["The force constants are from frozen waves at 5 distinct wavevectors, on a superlattice that is at least 11 Å across.", "The LO–TO splitting is from Born charges and ε∞ found by perturbation theory with r²SCAN.", "The optical frequencies at Γ are without the shift of the longitudinal modes.", "The sums over the modes are given whether or not the crystal survives to each temperature, and leave out anharmonicity and thermal expansion.", "An instability between the calculated wavevectors could be missed, as could a weak one to a uniform strain.", "The Debye temperature is that of a Debye spectrum with the same mean frequency, and can lie far from the usual one, which rests on the sound waves.", "The dispersion's lines are in the reciprocal axes of the conventional cell, and run from Γ up to the wave that doubles the primitive cell. A point with * is interpolated, which is least sure for the lowest branches, and can make a real mode imaginary. At ζ = 0 the longitudinal modes have their shift for that direction.", "Wavevectors q are in the reciprocal axes of the conventional cell.", "The remaining notes are on the crystal's structure and ground state.", "The gap in r²SCAN is typically 20 to 30% too narrow, by our tests."], "structure": {"cell": {"a": 5.891, "b": 5.871, "c": 8.355}, "sites": [["Mg", "4c", 0.25, 0.25, 0.25], ["Mg", "4e", 0, 0.25, 0.6396], ["Ge", "4a", 0, 0, 0], ["O", "8h", 0, 0.0141, 0.2208], ["O", "8i", 0.2221, 0.25, 0.0007]], "relaxed_in": "r²SCAN", "starting_structure": "a guess, made by putting other elements into another crystal's structure, and relaxing or resizing it with learned potentials"}, "values": {"has_imaginary_modes": false, "highest_frequency_cm-1": 797, "optical_frequencies_at_gamma_cm-1": [155, 185, 208, 226, 258, 259, 286, 287, 293, 294, 315, 332, 336, 368, 370, 375, 413, 417, 421, 435, 440, 471, 475, 475, 479, 518, 524, 538, 545, 549, 556, 579, 580, 608, 612, 658, 668, 699, 713], "highest_longitudinal_frequency_at_gamma_cm-1": 797, "frequencies_at_zone_boundary_cm-1": {"q = (1/2, 0, 1/2)": [101, 104, 159, 196, 209, 209, 209, 246, 258, 283, 305, 317, 344, 345, 348, 357, 362, 363, 387, 397, 419, 427, 436, 443, 459, 459, 470, 498, 500, 536, 539, 557, 563, 563, 584, 594, 641, 654, 661, 665, 738, 740], "q = (0, 1/2, 1/2)": [118, 129, 144, 161, 176, 232, 255, 261, 264, 286, 287, 316, 322, 335, 345, 356, 359, 382, 390, 392, 404, 431, 438, 442, 463, 474, 485, 494, 515, 523, 543, 558, 561, 566, 574, 604, 607, 630, 689, 701, 728, 736], "q = (0, 0, 1)": [130, 146, 162, 173, 214, 218, 251, 257, 284, 304, 305, 314, 317, 330, 346, 347, 347, 354, 360, 374, 386, 425, 436, 459, 464, 490, 496, 505, 511, 537, 542, 557, 558, 579, 590, 619, 649, 651, 656, 657, 706, 762], "q = (1/2, 1/2, 0)": [147, 147, 170, 170, 232, 232, 257, 257, 269, 269, 297, 297, 313, 313, 363, 363, 370, 370, 398, 398, 414, 414, 439, 439, 448, 448, 479, 479, 544, 544, 561, 561, 575, 575, 601, 601, 621, 621, 675, 675, 723, 723]}, "dispersion_cm-1": {"(ζ, 0, 0)": {"ζ = 0": [0, 0, 0, 155, 185, 210, 226, 258, 278, 286, 287, 293, 294, 315, 332, 336, 368, 370, 375, 417, 421, 430, 435, 446, 471, 475, 475, 518, 524, 531, 538, 545, 549, 579, 580, 608, 612, 658, 668, 699, 713, 721], "ζ = 1/2*": [95, 136, 164, 173, 203, 227, 236, 239, 247, 280, 301, 304, 326, 345, 347, 354, 354, 394, 402, 404, 414, 429, 431, 433, 445, 448, 473, 515, 519, 536, 541, 545, 550, 562, 591, 617, 636, 652, 662, 694, 703, 735], "ζ = 1": [130, 146, 162, 173, 214, 218, 251, 257, 284, 304, 305, 314, 317, 330, 346, 347, 347, 354, 360, 374, 386, 425, 436, 459, 464, 490, 496, 505, 511, 537, 542, 557, 558, 579, 590, 619, 649, 651, 656, 657, 706, 762]}, "(0, ζ, 0)": {"ζ = 0": [0, 0, 0, 155, 196, 208, 235, 258, 259, 286, 287, 293, 294, 315, 332, 336, 370, 375, 413, 417, 421, 435, 440, 471, 471, 475, 479, 495, 518, 538, 545, 549, 556, 579, 580, 608, 612, 615, 668, 699, 713, 745], "ζ = 1/2*": [100, 146, 159, 181, 185, 224, 229, 260, 268, 278, 291, 318, 322, 324, 347, 363, 374, 385, 386, 394, 403, 414, 429, 441, 446, 486, 489, 493, 515, 548, 549, 553, 561, 572, 578, 606, 617, 635, 680, 695, 721, 732], "ζ = 1": [130, 146, 162, 173, 214, 218, 251, 257, 284, 304, 305, 314, 317, 330, 346, 347, 347, 354, 360, 374, 386, 425, 436, 459, 464, 490, 496, 505, 511, 537, 542, 557, 558, 579, 590, 619, 649, 651, 656, 657, 706, 762]}, "(0, 0, ζ)": {"ζ = 0": [0, 0, 0, 155, 185, 208, 226, 259, 260, 286, 287, 293, 294, 317, 332, 336, 368, 370, 375, 413, 417, 421, 440, 448, 475, 475, 479, 515, 524, 538, 538, 545, 549, 556, 580, 585, 612, 658, 666, 668, 713, 797], "ζ = 1/2*": [93, 99, 146, 165, 183, 192, 243, 260, 266, 283, 286, 290, 303, 328, 353, 354, 362, 366, 398, 401, 405, 430, 430, 452, 460, 465, 491, 509, 522, 536, 539, 545, 556, 572, 583, 585, 622, 652, 668, 673, 715, 779], "ζ = 1": [130, 146, 162, 173, 214, 218, 251, 257, 284, 304, 305, 314, 317, 330, 346, 347, 347, 354, 360, 374, 386, 425, 436, 459, 464, 490, 496, 505, 511, 537, 542, 557, 558, 579, 590, 619, 649, 651, 656, 657, 706, 762]}}, "density_of_states": {"bin_width_cm-1": 40, "percent_of_modes": [0, 0, 2, 4, 5, 4, 8, 6, 8, 9, 9, 8, 5, 8, 7, 5, 4, 4, 3, 0]}, "mean_frequency_cm-1": 421, "mean_frequency_by_element_cm-1": {"Mg": 360, "Ge": 275, "O": 488}, "debye_temperature_of_the_mean_frequency_K": 807, "widest_gap_cm-1": 0, "zero_point_energy_meV_per_atom": 78.3, "vibrational_free_energy_meV_per_atom": {"50 K": 78, "100 K": 78, "200 K": 73, "298 K": 62, "600 K": -6, "1000 K": -150}, "vibrational_entropy_J_per_K_mol_atoms": {"50 K": 0.3, "100 K": 2.0, "200 K": 7.8, "298 K": 13.9, "600 K": 28.3, "1000 K": 40.3}, "isochoric_heat_capacity_J_per_K_mol_atoms": {"50 K": 1.0, "100 K": 4.6, "200 K": 12.8, "298 K": 17.7, "600 K": 22.7, "1000 K": 24.1}, "isochoric_specific_heat_at_298_K_J_per_g_K": 0.667, "mean_on_site_force_constant_N_per_m": {"Mg": 210, "Ge": 422, "O": 245}, "rms_displacement_along_one_axis_at_298_K_Å": {"Mg": 0.068, "Ge": 0.057, "O": 0.067}, "rms_displacement_along_one_axis_at_0_K_Å": {"Mg": 0.048, "Ge": 0.033, "O": 0.05}, "rms_displacement_by_axis_at_298_K_Å": {"Mg": {"a": 0.069, "b": 0.067, "c": 0.068}, "Ge": {"a": 0.064, "b": 0.054, "c": 0.053}, "O": {"a": 0.069, "b": 0.066, "c": 0.065}}}, "measured": ["Measured on Mg2GeO4 (Fd-3m): highest zone-centre phonon 777 cm⁻¹ (powder, Raman)."], "ground_state": {"method": "r²SCAN", "program": "dft", "energy_above_hull_meV_per_atom": 52, "magnetic_order": "none"}, "notes_on_the_results": {"notes": ["The zone's boundary is listed only where a wave doubles the cell. The softest mode there has 61% of its kinetic energy on Ge, 25% on O and 13% on Mg, and moves the atoms mostly along b. Ge moves furthest.", "The spectrum has no gap wider than 6 cm⁻¹.", "The remaining notes are on the crystal's structure and ground state.", "The crystal lies 52 meV per atom above another structure of this formula, a measured one (COD 9010486) in space group Fd-3m."]}, "run_times": {"this_property": ["r²SCAN single point, 65 runs: from 11 s (14 atoms, 4×4×4 k-mesh) to 29 s (28 atoms, 32 k-points) on 4 vCPUs (AMD EPYC), summing to 25 min.", "r²SCAN DFPT permittivity and Born charges with their ground state (14 atoms, 72 k-points, further k-points of its own for the field's response): 11 s on 16 vCPUs (AMD EPYC).", "phonopy, phonon spectrum and thermal properties from given force constants (14 atoms): 9 s on 4 vCPUs (AMD EPYC).", "phonopy, phonon density of states from given force constants (14 atoms): 5 s on 4 vCPUs (AMD EPYC).", "phonopy, phonon dispersion from given force constants (14 atoms): 2 s on 4 vCPUs (AMD EPYC).", "Together these used 1.8 vCPU-hours."]}}